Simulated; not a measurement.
{"capacitor": "A film of polar (Pca2₁) HfO₂ (001), 8 cation planes thick, at the polar bulk's lattice, between NiO₂-ended LaNiO₃(001) electrodes", "model": "It's a periodic stack at 0 K, which starts as one domain with abrupt, coherent interfaces, though the search may move their outermost anions. One slab of the electrode joins the film's top to the next image's bottom, which shorts the capacitor. The cell's area is 26.2 Å², each plane has 2 of the film's cations, and the electrodes are strained onto it. Unless a change is named, the film starts stoichiometric, with each face ending in half of a plane of O, one for each outermost cation. Polarisation is counted from the cubic fluorite's, with every O kept between its two planes of cations.", "method": "Plane-wave PAW DFT in VASP 6.6.1 at 520 eV, with 6 irreducible k-points, Gaussian smearing of 0.15 eV and no spin. For each face the learned potential PET-MAD proposed structures, from a basin-hopping search of the registry and the outermost atoms' places, at one orientation of the electrode. Where it found several low ones, they were ranked by three DFT steps each, in a film of 6 cation planes whose middle was held as in the bulk. The whole stack's atoms and its third cell vector were then relaxed in r²SCAN+rVV10, with PET-MAD proposing the steps. Every other method is a single point on that structure. A barrier is the distance from the Fermi level to the film's band edge, extrapolated to its outermost cations along the straight line of the electrostatic potential at its middle's atoms, whose slope is the field. In a polar (001) fluorite that line is fitted with a tail from each face, which falls to 31% a plane, so its field is the one that the middle would have without the faces' distortions. r²SCAN+rVV10's edges are those of a crystal that repeats the film's middle, on a Γ-centred mesh and without spin–orbit coupling. Each other method's edges are those, moved by its difference from r²SCAN+rVV10 in the bulk. r²SCAN+rVV10, PBEsol, LDA and RPBE, whose gaps are too small, are each self-consistent in the whole stack. The values with HSE06's edges keep r²SCAN+rVV10's potential and Fermi level in the stack. The polarisation is the Berry phase of the crystal that repeats the middle, and the displacement field adds the electrons' response to the film's field, by PBEsol's optical permittivity. A layer's offset is null where it lacks a fifth or more of the bulk's anions. A contact is a pair within 1.2 times the sum of its covalent radii, and isn't a bond where anions lie between two metals.", "known_errors": "These ideal interfaces miss our marks against measured ones, which are rough, oxidised and full of defects. Our 52 barriers with HSE06's edges are a mean of 0.6 eV (28%) off, counting three that we couldn't calculate as wholly wrong, and their changes between electrodes 0.47 eV (94%), with 71% of signs right. In GaN the Fermi level always came out too near the valence band, by up to 1.2 eV. In our own tests, HSE06 in the whole stack differed from its edges alone by a mean of 0.15 eV, and by up to 0.7 (25%). An electrode twice as thick moved two stacks' barriers by up to 0.07 eV (3%), and Quantum ESPRESSO matched VASP's PBEsol barriers to a mean of 0.01 eV (under 1%). The barriers' changes on switching also miss our mark. Eight are a mean of 0.7 eV (130%) from measured ones, which is worse than guessing no change. SrRuO₃'s screening length on BaTiO₃ is 2.1 and 3.4 times two measured ones. An electrode twice as thick moved two stacks' changes by 0.05 eV (14 and 10%). Faces of nearly the same energy can have very different barriers, and the search can miss a lower one. Between HfO₂, Hf₀.₅Zr₀.₅O₂ and ZrO₂ on one electrode, beyond the usual shift between those films, 30% of the barriers differed by over 0.25 eV (14% of their mean), and the worst by 2.5 eV, which can reverse the change on switching. So such a difference may come from the face that was found, and not from the film or electrode.", "numerical_checks": "The relaxation took 5 DFT points, and left a largest force of 0.031 eV/Å. With the faces' tails fitted, r²SCAN+rVV10's voltage across the film, as the top's barrier less the bottom's, is -0.18 V, where a plain line gives -0.37. A single point with spin ended with moments of up to 0.91 µB, on Ni, and an energy 0.967 eV a cell lower. A finer k-mesh moves PBEsol's barriers by up to 0.029 eV (0.7% of its gap), and the voltage across the film from -0.027 to 0.017 V (by 164%). Spin moves r²SCAN+rVV10's barriers by up to 0.067 eV (1.4% of its gap), and the voltage across the film from -0.181 to -0.110 V (by 39%).", "doubts": ["The electrode is strained by up to 6.6%.", "Some of these results are doubtful; see the notes after them."], "the_film's_bulk": {"lattice": "stress-free", "atoms_in_its_cell": 12, "that_cell's_r²SCAN+rVV10_edges_A": [5.221, 5.012, 5.035], "angles_deg": [90.0, 90.0, 90.0], "gaps_eV": {"r²SCAN+rVV10": 4.95, "PBEsol": 4.36, "LDA": 4.28, "RPBE": 4.54, "TASK": 5.82, "HSE06": 6.12}, "the_polar_phase's_r²SCAN+rVV10_polarisation_across_the_film_uC_per_cm2": 54.8, "its_PBEsol_optical_permittivity": 5.0}, "the_electrodes": {"crystal": "cubic perovskite LaNiO₃", "face": "NiO₂-ended LaNiO₃(001)", "r²SCAN+rVV10_bulk_a_b_c_A": [3.795, 3.795, 3.795], "principal_strains_to_fit_the_film_percent": [-2.7, -6.6], "atomic_planes": 7, "atoms_in_its_first_plane": {"O": 4, "Ni": 2}}, "on_switching": {"about": "The downward state is the upward one inverted. Each polarity has its own lowest interfaces, so these include any change in their bonding or registry, which a real electrode may not follow. The effective screening length is ε₀ times the barrier's change over the displacement field's, and is negative where that bonding outweighs the imperfect screening.", "either_electrode": {"electron_barrier_with_the_polarisation_pointing_away_less_towards_it_eV": {"r²SCAN+rVV10": 0.18, "PBEsol": 0.03, "LDA": 0.0, "RPBE": 0.05, "the_methods_agree_in_sign": "too close to tell", "PBEsol_on_a_finer_k-mesh": -0.02, "r²SCAN+rVV10_with_spin": 0.11}, "r²SCAN+rVV10_effective_screening_length_A": 0.015}}, "polarised_upwards": {"outcome": "It stays polar, with 97% of the bulk's polarisation across its middle.", "between_the_outermost_cation_planes_A": 17.6, "barriers_at_the_bottom_and_top_eV": {"HSE06's edges on r²SCAN+rVV10's line-up": {"for_electrons": [5.27, 5.09], "for_holes": [0.85, 1.03]}, "r²SCAN+rVV10": {"for_electrons": [4.85, 4.67], "for_holes": [0.1, 0.28]}, "PBEsol": {"for_electrons": [4.21, 4.19], "for_holes": [0.15, 0.18]}, "LDA": {"for_electrons": [4.12, 4.12], "for_holes": [0.16, 0.16]}, "RPBE": {"for_electrons": [4.4, 4.35], "for_holes": [0.14, 0.2]}, "PBEsol_on_a_finer_k-mesh": {"for_electrons": [4.18, 4.2], "for_holes": [0.18, 0.16]}, "r²SCAN+rVV10_with_spin": {"for_electrons": [4.84, 4.73], "for_holes": [0.1, 0.21]}}, "upward_field_in_the_film_MV_per_cm": {"r²SCAN+rVV10": -1.0, "PBEsol": -0.2, "LDA": 0.0, "RPBE": -0.3}, "r²SCAN+rVV10_in_the_middle": {"upward_polarisation_of_its_structure_at_no_field_uC_per_cm2": 53.1, "upward_displacement_field_uC_per_cm2": 52.7, "strain_across_the_film_percent": 0.0}, "r²SCAN+rVV10_cation_planes_from_the_bottom": {"height_A": [0.0, 2.54, 5.07, 7.59, 10.11, 12.63, 15.14, 17.6], "cations'_offset_above_their_layer's_anions_A": [null, 0.24, 0.28, 0.28, 0.28, 0.29, 0.31, null], "that_offset_in_the_bulk_A": [0.29, 0.29, 0.29, 0.29, 0.29, 0.29, 0.29, 0.29], "states_at_the_Fermi_level_per_eV_and_cation": [0.02, 0.0094, 0.0056, 0.0016, 0.00072, 0.00063, 0.0024, 0.018], "cations'_mean_Bader_charge_e": [2.65, 2.66, 2.66, 2.66, 2.66, 2.66, 2.66, 2.65]}, "r²SCAN+rVV10_interfaces": {"bottom": {"outermost_cations_to_the_electrode's_first_plane_A": 2.56, "that_plane's_buckling_A": 1.04, "outermost_non-metals'_heights_beyond_those_cations_A": {"O": [0.93, 0.93]}, "contacts_from_the_film_to_the_electrode": [{"pair": "O–Ni", "per_nm2": 7.6, "shortest_and_mean_A": [1.76, 1.76]}, {"pair": "Hf–O", "per_nm2": 7.6, "shortest_and_mean_A": [2.28, 2.28]}, {"pair": "Hf–Ni", "per_nm2": 15.3, "shortest_and_mean_A": [3.12, 3.35]}], "Bader_charge_of_the_electrode's_nearer_half_e_per_nm2": -1.21, "outermost_non-metals'_mean_Bader_charges_e": {"O": -1.03}, "search": "PET-MAD relaxed 192 structures, and DFT tried 3. In J/m² over the chosen one they had 0.12, 0.00, 0.21 in r²SCAN+rVV10, roughly, and -0.02, 0.00, 0.07 on PET-MAD."}, "top": {"outermost_cations_to_the_electrode's_first_plane_A": 1.83, "that_plane's_buckling_A": 0.71, "outermost_non-metals'_heights_beyond_those_cations_A": {"O": [0.14, 0.14]}, "contacts_from_the_film_to_the_electrode": [{"pair": "O–Ni", "per_nm2": 7.6, "shortest_and_mean_A": [1.85, 1.85]}, {"pair": "Hf–O", "per_nm2": 22.9, "shortest_and_mean_A": [2.25, 2.33]}, {"pair": "Hf–Ni", "per_nm2": 22.9, "shortest_and_mean_A": [2.89, 3.08]}, {"pair": "Hf–La", "per_nm2": 7.6, "shortest_and_mean_A": [4.11, 4.12]}], "Bader_charge_of_the_electrode's_nearer_half_e_per_nm2": -3.93, "outermost_non-metals'_mean_Bader_charges_e": {"O": -1.14}, "search": "PET-MAD relaxed 192 structures, and DFT tried 2. In J/m² over the chosen one they had 0.00, 0.00 in r²SCAN+rVV10, roughly, and 0.00, 0.00 on PET-MAD."}}, "r²SCAN+rVV10_structure": {"formula": "O54Hf16Ni8La6", "cell_A": [[0.0, 5.012, 0.0], [-5.221, 0.0, 0.0], [1.638, 0.0, 34.41]], "atoms_x_y_z_A": "O -0.52 1.03 -6.91; O -3.13 1.47 -6.91; Ni -2.04 0.01 -6.71; Ni -4.65 2.50 -6.71; O -3.58 3.99 -6.57; O -0.97 3.53 -6.55; La -4.80 4.96 -4.67; La -2.19 2.56 -4.66; O -2.06 0.25 -4.58; O -4.67 2.25 -4.57; O -0.84 3.61 -3.09; O -3.46 3.91 -3.09; Ni -2.00 4.97 -2.54; Ni -4.61 2.55 -2.54; O -0.39 0.91 -2.05; O -3.00 1.60 -2.05; O -4.59 3.26 -0.93; O -1.98 4.26 -0.93; Hf -2.80 2.58 0.00; Hf -0.19 4.94 0.00; O -4.38 1.45 0.85; O -1.77 1.06 0.85; O -1.20 3.60 1.25; O -3.81 3.92 1.26; Hf -2.45 4.95 2.54; Hf -5.06 2.57 2.54; O -3.32 1.59 3.30; O -0.71 0.91 3.30; O -4.02 3.95 3.79; O -1.41 3.57 3.79; Hf -2.79 2.59 5.07; Hf -0.18 4.92 5.07; O -4.54 1.61 5.78; O -1.93 0.90 5.78; O -3.84 3.96 6.33; O -1.23 3.55 6.33; Hf -2.45 4.92 7.59; Hf -5.06 2.59 7.59; O -3.30 1.62 8.29; O -0.69 0.89 8.29; O -4.00 3.96 8.86; O -1.39 3.55 8.86; Hf -2.79 2.59 10.11; Hf -0.18 4.92 10.11; O -4.55 1.63 10.79; O -1.94 0.88 10.79; O -3.85 3.97 11.38; O -1.24 3.55 11.38; Hf -2.44 4.92 12.63; Hf -5.05 2.59 12.63; O -3.27 1.65 13.28; O -0.66 0.86 13.28; O -3.98 3.98 13.91; O -1.37 3.54 13.91; Hf -2.81 2.59 15.14; Hf -0.19 4.93 15.14; O -4.64 1.73 15.67; O -2.03 0.77 15.67; O -3.90 4.01 16.44; O -1.29 3.50 16.44; Hf -2.43 4.91 17.60; Hf -5.04 2.60 17.60; O -3.06 1.89 17.73; O -0.44 0.61 17.73; O -1.29 3.49 19.04; O -3.90 4.03 19.05; Ni -0.26 0.06 19.49; Ni -2.87 2.44 19.50; O -4.55 1.64 19.75; O -1.93 0.86 19.75; O -0.25 4.85 21.40; O -2.86 2.66 21.41; La -3.02 0.01 21.67; La -0.41 2.48 21.69; O -1.90 4.01 23.58; O -4.51 3.50 23.59; O -4.03 1.03 23.65; O -1.42 1.48 23.68; Ni -2.95 2.53 23.71; Ni -0.34 4.99 23.71; La -2.89 0.04 25.70; La -0.29 2.47 25.71; O -2.98 2.60 25.72; O -0.35 4.92 25.72"}}, "notes_on_the_results": {"doubts": ["In this stack, the bottom electrode's plane 1, counted from the film, rearranged, with atoms 0.5 Å (rms) from its crystal's sites.", "In this stack, the top electrode's plane 1, counted from the film, rearranged, with atoms 0.5 Å (rms) from its crystal's sites.", "In this stack, spin moves r²SCAN+rVV10's barriers by up to 0.067 eV (1.4% of its gap), and the voltage across the film from -0.181 to -0.110 V (by 39%).", "In this stack, in r²SCAN+rVV10 a band edge at a face is within 0.3 eV of the Fermi level or past it, so carriers may spill into the film and screen it more than they would with the true gap."]}, "run_times": ["r²SCAN+rVV10 relaxation of the film's bulk crystal in VASP (12 atoms): 678 s on 32 vCPUs (AMD EPYC).", "r²SCAN+rVV10, PBEsol, LDA, RPBE, TASK band edges of the film's bulk crystal in VASP (12 atoms): 100 s on 32 vCPUs (AMD EPYC).", "HSE06 band edges of the film's bulk crystal in VASP (12 atoms): 1,671 s on 32 vCPUs (AMD EPYC).", "r²SCAN+rVV10 Berry phases and PBEsol optical permittivity of the film's bulk crystal in VASP (12 atoms): 1,045 s on 32 vCPUs (AMD EPYC).", "r²SCAN+rVV10 relaxation of an electrode's bulk crystal in VASP (5 atoms): 540 s on 16 vCPUs (AMD EPYC).", "search for an interface's structure with the learned potential PET-MAD, 2 runs (60 atoms): 515 to 602 s each on 32 vCPUs (AMD EPYC).", "first relaxation of a capacitor with the learned potential PET-MAD, 5 runs (72 to 84 atoms): 15 to 20 s each on 8 vCPUs (AMD EPYC, Intel Xeon).", "r²SCAN+rVV10 relaxation of a capacitor in VASP, with steps from PET-MAD, 5 runs (72 to 84 atoms): 1,174 to 2,259 s each on 32 vCPUs (AMD EPYC, Intel Xeon).", "r²SCAN+rVV10 single point of a capacitor in VASP, with Bader charges by critic2 (84 atoms): 855 s on 32 vCPUs (AMD EPYC).", "PBEsol, LDA, RPBE single points of a capacitor in VASP (84 atoms): 633 s on 32 vCPUs (AMD EPYC).", "PBEsol single point of a capacitor in VASP (84 atoms): 691 s on 32 vCPUs (AMD EPYC).", "r²SCAN+rVV10 single point of a capacitor with spin in VASP (84 atoms): 985 s on 32 vCPUs (AMD EPYC).", "single points of a capacitor in VASP, with no result: 1,640 s on 32 vCPUs (Intel Xeon).", "r²SCAN+rVV10 band edges and Berry phase of a crystal that repeats the film's middle in VASP (12 atoms): 75 s on 32 vCPUs (AMD EPYC)."]}